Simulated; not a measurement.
{"material": "amorphous Ge₃₆As₁₃Te₅₁", "family": "selector and phase-change alloys", "design": {"base": "Te", "second": "Ge", "second_percent": 36, "third": "As", "third_percent": 13, "fourth": null, "fourth_percent": 0}, "nominal_atomic_percent": {"As": 13.0, "Ge": 36.0, "Te": 51.0}, "method": "One cell of this glass, which learned potentials quenched from the melt and DFT then relaxed. One cell's values scatter about the glass's. The melts were cooled under a load, which was chosen to bring six trial glasses near their measured densities. So fast a quench leaves more disorder than a real glass has, and the composition may really crystallise or unmix. VASP then calculated the cells in r²SCAN+rVV10 at one k-point, without spin. A cell counts as relaxed if no force is over 0.15 eV/Å. A learned potential proposes how the ions follow a strain or a field, and directions in which it slides are pinned. That can leave one cell's modulus a fifth too high. The moduli are Voigt's averages, an upper bound. Neighbours are counted within 0.4 Å of the sum of their covalent radii but not across four-membered rings, and their means are over the atoms. The mean bond length averages each kind of bond's median. The formation energy is from the elements' crystals and molecules, whose runs had their own cutoff and k-meshes, with no correction. The electrons' responses are plain r²SCAN's. The spectrum is of independent electrons on a finer mesh, with the empty bands raised by HSE06's shift. Tauc's line is fitted where α is 100,000 to 400,000 per cm. The index is at 1550 nm, from that spectrum alone. The index leaves out the defects' absorption, below the Tauc gap or under 0.25 eV in r²SCAN. A nearly gapless cell's index can be a fifth from the others'.", "check_against_measurements": {"summary": "Against measurements on chalcogenide films and glasses, this method's mean error, and its root-mean-square error in a change, were: density 3% low and 4% (32 cases, and 1 with no value); Young's modulus 14% low and 20% (32 cases); index 7% high and 11% (18 cases); dielectric constant κ 4% high and 24% (8 cases, and 2 with no value); Tauc gap 22% low and 29% (27 cases). Over amorphous materials of all sorts, they were 1% high and 2% for 50 bond lengths, and 1% high and 13% for 53 coordination numbers. Between like materials the Tauc gap did no better than predicting no change. There were too few cases to judge dielectric constant κ. No formation energy or thermal conductivity was compared.", "properties": {"density": {"bar": "met", "least_change_taken_as_resolved": "10%"}, "Young's modulus": {"bar": "missed, with an error in a change of 20%, against a bar of 13% and 44% for predicting no change", "least_change_taken_as_resolved": "22%"}, "refractive index": {"bar": "missed, with an error in a change of 11%, against a bar of 3.5% and 22% for predicting no change", "least_change_taken_as_resolved": "13%"}, "mean bond length": {"bar": "missed, with an error in a change of 2.7% among films, against a bar of 2% and 22% for predicting no change", "least_change_taken_as_resolved": "4%"}, "mean coordination number": {"bar": "missed, with an error in a change of 13% (15% among films), against a bar of 10% and 69% for predicting no change", "least_change_taken_as_resolved": "17%"}}, "failed": {"Tauc gap, between like materials": "an error in a change of 29%, against a bar of 9% and 24% for predicting no change"}}, "atoms_in_the_cell": {"As": 12, "Ge": 35, "Te": 49}, "density_g_per_cm3": 5.288, "youngs_modulus_gpa": 25.205, "mean_coordination": 2.875, "mean_bond_length_angstrom": 2.641, "formation_energy_ev_per_atom": 0.059, "static_dielectric_constant": 21.119, "refractive_index": 4.33, "tauc_gap_ev": 0.565, "bulk_modulus_gpa": 18.341, "shear_modulus_gpa": 9.916, "electronic_dielectric_constant": 14.779, "hse06_gap_between_levels_at_gamma_ev": 0.724, "failures": [], "structure_from_the_learned_potential": {"cubic_cell_side_angstrom": 14.453, "positions_angstrom": {"As": [[8.76, 0.789, 14.161], [7.027, 0.304, 1.458], [10.118, 6.877, 0.003], [7.25, 8.27, 2.827], [6.89, 3.522, 8.854], [13.659, 5.793, 8.007], [4.938, 9.286, 12.174], [11.553, 0.025, 1.784], [6.471, 7.476, 0.659], [10.13, 5.642, 8.5], [5.978, 10.918, 10.622], [10.374, 0.059, 3.945]], "Ge": [[9.776, 3.537, 9.72], [2.761, 0.762, 5.107], [1.129, 12.461, 7.564], [11.11, 9.03, 3.893], [0.247, 6.932, 4.529], [6.429, 9.707, 14.069], [3.282, 10.937, 12.923], [13.43, 3.322, 8.42], [2.546, 13.013, 1.743], [2.159, 8.949, 6.921], [9.819, 11.434, 14.145], [7.31, 2.001, 12.527], [14.054, 9.563, 10.241], [13.525, 0.802, 5.508], [0.459, 1.585, 1.457], [0.164, 1.215, 9.075], [7.704, 5.684, 7.874], [2.976, 0.073, 11.048], [6.63, 13.934, 8.171], [9.124, 11.656, 6.207], [3.918, 10.677, 9.352], [2.982, 9.106, 2.134], [12.343, 5.766, 11.933], [13.391, 4.908, 1.467], [8.42, 13.446, 2.997], [6.219, 11.801, 1.001], [9.974, 1.323, 8.355], [8.554, 4.038, 11.851], [7.086, 4.353, 1.302], [13.019, 12.421, 1.955], [4.703, 4.829, 12.384], [4.164, 7.02, 1.32], [13.054, 1.459, 3.078], [5.72, 7.341, 8.377], [6.348, 6.51, 4.305]], "Te": [[4.204, 13.143, 13.979], [8.709, 9.507, 12.806], [7.331, 9.435, 8.972], [14.14, 9.943, 7.543], [6.213, 0.374, 10.792], [3.741, 11.502, 6.939], [14.405, 6.665, 10.386], [12.249, 6.938, 5.239], [12.329, 11.04, 14.136], [3.21, 3.531, 10.637], [5.362, 2.884, 14.078], [3.149, 8.19, 9.474], [2.569, 0.621, 8.343], [7.604, 1.769, 7.001], [9.208, 9.069, 5.903], [11.37, 12.363, 5.068], [4.432, 4.27, 8.296], [1.165, 5.444, 2.634], [6.881, 6.04, 11.538], [0.4, 0.94, 11.618], [12.663, 7.264, 0.639], [9.558, 6.938, 2.618], [9.897, 4.173, 14.129], [1.515, 9.935, 0.107], [0.315, 13.718, 0.259], [4.803, 10.725, 3.073], [7.525, 2.349, 3.064], [11.412, 10.142, 10.253], [11.539, 2.831, 6.661], [12.67, 12.57, 10.901], [2.937, 6.296, 13.597], [12.153, 3.258, 10.808], [4.715, 4.952, 2.909], [4.874, 7.863, 5.894], [10.253, 7.066, 10.678], [8.286, 5.149, 5.345], [2.013, 11.865, 10.764], [0.943, 13.158, 4.875], [0.931, 2.685, 5.582], [12.903, 13.805, 8.314], [11.738, 3.72, 3.052], [8.984, 12.628, 8.628], [2.939, 1.299, 2.324], [6.997, 12.757, 5.072], [1.073, 9.358, 3.987], [14.319, 3.341, 14.061], [8.431, 13.088, 12.729], [1.51, 6.124, 6.724], [8.982, 11.042, 2.129]]}}, "structure_relaxed_by_dft": {"cubic_cell_side_angstrom": 14.492, "positions_angstrom": {"As": [[9.063, 0.927, 14.197], [7.287, 0.38, 1.36], [10.262, 7.072, 0.163], [7.337, 8.35, 2.846], [6.795, 3.502, 9.009], [13.747, 5.971, 8.249], [4.916, 9.275, 12.235], [11.608, 14.324, 1.699], [6.567, 7.551, 0.65], [10.035, 5.873, 8.407], [5.982, 10.926, 10.7], [10.494, 14.427, 3.905]], "Ge": [[9.754, 3.726, 9.655], [2.614, 0.842, 5.161], [1.089, 12.528, 7.584], [11.19, 8.883, 3.994], [0.254, 6.875, 4.631], [6.443, 9.784, 14.085], [3.261, 10.959, 12.962], [13.462, 3.398, 8.329], [2.6, 13.014, 1.788], [2.097, 9.003, 6.953], [9.934, 11.414, 14.033], [7.496, 2.069, 12.553], [13.898, 9.867, 10.446], [13.397, 0.734, 5.506], [0.482, 1.511, 1.43], [0.09, 1.236, 9.06], [7.55, 5.679, 7.993], [2.863, 0.205, 11.077], [6.604, 13.959, 8.37], [9.11, 11.645, 6.145], [3.929, 10.732, 9.381], [2.959, 9.065, 2.172], [12.408, 5.829, 11.985], [13.472, 4.855, 1.512], [8.562, 13.379, 2.877], [6.227, 11.829, 1.057], [9.927, 1.373, 8.526], [8.616, 4.219, 11.858], [7.118, 4.369, 1.314], [13.067, 12.229, 1.847], [4.697, 4.871, 12.421], [4.248, 7.06, 1.304], [13.075, 1.337, 3.022], [5.699, 7.524, 8.163], [6.348, 6.569, 4.263]], "Te": [[4.318, 13.1, 14.048], [8.644, 9.607, 12.676], [7.287, 9.476, 8.954], [14.136, 10.019, 7.68], [6.193, 0.466, 10.886], [3.746, 11.517, 6.961], [0.147, 6.562, 10.637], [12.281, 6.737, 5.312], [12.445, 10.909, 13.934], [3.153, 3.549, 10.717], [5.448, 2.894, 14.064], [3.35, 8.082, 9.433], [2.548, 0.678, 8.369], [7.552, 1.752, 7.14], [9.193, 9.029, 5.902], [11.422, 12.265, 5.068], [4.381, 4.262, 8.37], [1.206, 5.462, 2.677], [6.842, 6.129, 11.505], [0.254, 0.905, 11.62], [12.851, 7.274, 0.775], [9.599, 6.863, 2.753], [9.996, 4.464, 14.141], [1.485, 9.933, 0.138], [0.38, 13.632, 0.257], [4.809, 10.667, 3.082], [7.643, 2.343, 3.082], [11.231, 10.04, 10.236], [11.42, 2.8, 6.726], [12.664, 12.483, 10.844], [2.918, 6.287, 13.689], [12.141, 3.375, 10.766], [4.748, 4.975, 2.884], [4.745, 7.909, 5.747], [10.3, 7.115, 10.669], [8.107, 5.111, 5.476], [2.022, 11.933, 10.795], [0.877, 13.211, 4.873], [0.671, 2.736, 5.591], [12.921, 13.807, 8.229], [11.811, 3.623, 3.052], [9.06, 12.767, 8.516], [2.953, 1.275, 2.341], [7.052, 12.789, 4.931], [1.062, 9.326, 4.083], [14.429, 3.326, 14.103], [8.636, 13.263, 12.764], [1.501, 6.131, 6.882], [9.296, 10.997, 2.032]]}}, "run_times": ["melt and quench on a learned NEP in LAMMPS, and an anneal on PET-MAD-S 1.6, 6 runs (96 to 104 atoms): 912 to 1,028 s each on 4 vCPUs (AMD EPYC).", "r²SCAN+rVV10 relaxation in VASP, 6 runs (96 to 104 atoms): 619 to 1,237 s each on 16 vCPUs (AMD EPYC, Intel Xeon).", "r²SCAN response to a field in VASP, 3 runs (96 to 104 atoms): 2,269 to 2,852 s each on 16 vCPUs (AMD EPYC).", "r²SCAN+rVV10 force constants in VASP, 3 runs (96 to 104 atoms): 563 to 886 s each on 16 vCPUs (AMD EPYC, Intel Xeon).", "r²SCAN+rVV10 elastic constants in VASP, 6 runs (96 to 104 atoms): 794 to 1,702 s each on 16 vCPUs (AMD EPYC, Intel Xeon).", "HSE06 levels in VASP, 4 runs (96 to 104 atoms): 142 to 658 s each on 16 vCPUs (AMD EPYC).", "r²SCAN optical spectrum in VASP, 4 runs (96 to 104 atoms): 584 to 922 s each on 16 vCPUs (AMD EPYC, Intel Xeon).", "r²SCAN response to a field in VASP, with no result: 10,704 s on 16 vCPUs (AMD EPYC)."]}